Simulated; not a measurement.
{"what": "the O 1s, Ti 2p and Si 2p XPS lines at a defect", "defect": "interstitial O", "place": "2.0 Å from the electrode's outer plane at interface 1", "stack": "amorphous SiO₂ between TiN(001) electrodes with 1.7 more O per nm²", "series": ["XPS lines: Interstitial O, in a stack of amorphous SiO₂ between TiN(001) electrodes with 1.7 more O per nm², by its depth", "XPS lines: Interstitial O at the interface, for amorphous SiO₂ between electrodes, by the electrode", "XPS lines: Interstitials at interface 1, in a stack of amorphous SiO₂ between TiN(001) electrodes with 1.7 more O per nm², by the element"], "model": "The clean cell has 266 atoms and an area of 116 Å², with sides of 10.8 and 10.8 Å. It repeats the electrode and the oxide with no vacuum, so it's a shorted capacitor with two interfaces, whose outer planes of metal are 20.8 Å apart. The electrode is 5 atomic planes of rock-salt TiN(001). It has r²SCAN's lattice. The oxide has 2 O atoms beyond its formula for each interface. The learned potential PET-MAD melted the oxide and cooled it over 19 ps to its bulk's density, with springs that kept the electrode whole, the silica fully bonded and the layers from mixing. r²SCAN took the lowest of 2 such stacks, tried 14 local disturbances on it (none of the last round lowered it by over 0.06 eV), and relaxed its atoms and period. It is one model, and a real interface has many structures. A barrier comes from a straight line through the oxide's inner potentials, extended towards the metal, though in a glass they can bend. ", "method": "XPS binding energies by ΔSCF in VASP 6.6.1, with plane waves to 420 eV and PAW potentials, in the meta-GGA r²SCAN, the meta-GGA LAK and the GGA PBEsol, each self-consistent. A binding energy is the total energy with one core electron taken from one atom, less the ground state's, with the atoms held. The valence electrons relax about the hole. The hole is spherical and has no spin, and the other core electrons are frozen, so there are no multiplets, spin–orbit splittings, satellites or widths. The structures were relaxed beforehand in our DFT code's r²SCAN. The runs have the one k-point (¼, ¼, 0), 0.2 eV of Gaussian smearing and no spin. The electron goes to the Fermi level, so the cell stays neutral. The hole's periodic images are removed by this study's own model of a Gaussian charge between grounded plates, with the oxide's calculated optical permittivity. The metal's electrons screen the hole, partly on its own atom, whose gain is counted in the bands within about 1 eV of the Fermi level. Holes are made only in the metal and within about 5.5 Å of it, since in so small a cell a further one and its images can pull the oxide's conduction band down to the Fermi level. The defect has the lowest form that a search found near its site, from starts that were built by rule or proposed by learned potentials. It's named as it was built, and its bonds show what it became. Only a few of the added and near atoms have a hole. Most near ones were picked for a bond to an added atom or for the largest change of their potential in our DFT code, so they aren't typical. The Fermi level sets its charge. Its own images are removed by that model too, with the static permittivity and a charge that is fitted to the far atoms' levels. The PAW files are N, O, Si_GW and Ti_sv. Where mixing didn't settle, a run went on by direct minimisation, and any error from FEXCP is that first try's.", "known_errors": "Against measurements, this study's HSE06 values (r²SCAN's at metals) were off on average by 0.32 eV (28.4%) in 55 shifts of atoms at interfaces or defects (with the right sign in 50 of the 51 of 0.3 eV or more), 0.33 eV (12.1%) in 16 shifts between layers (with the right sign in 16 of the 16 of 0.3 eV or more) and 0.42 eV (42% of a typical shift of 1 eV) in 38 lines counted from another element's or from a metal's Fermi level. Our marks are 25% with nine right signs in ten for each of the first two groups, and 0.5 eV for the third. By those, the first misses. Without GeO₂'s values, whose miss led us to change Ge's PAW file, the first group was 0.29 eV (26.6%) off, and the first misses. 49 more measured values have no calculated one. A measured peak's assignment to a bonding is itself often inferred, and some were measured on another shell, as Ga's and Ge's 3d. Of the shifts in the first two groups, O's 12 were 0.50 eV (32.1%) off; Si's 36 were 0.20 eV (10.8%) off. As a test of the frozen core, HSE06's shifts between gas molecules were set against all-electron ΔSCF in PySCF: O 1s was, on average over 15 shifts, 0.02 eV (1%) off; Ti 2p was, in one shift, 0.29 eV (7%) too large; Si 2p was, on average over 5 shifts, 0.26 eV (12%) too large. The oxide's binding energies include this model's interface dipole, and are probably too high: against 18 measurements, such stacks' barriers for electrons in our DFT code's HSE06 were 0.8 eV off on average (25%) with oxidised interfaces and 1.3 eV (42%) with stoichiometric ones, mostly too low. In r²SCAN, in two stacks on Ru, a 4 × 4 mesh of k-points lowered the metal's line by 0.12 to 0.13 eV, which can be most of a metal atom's shift, and six of the oxide's by up to 0.06 eV (6% of a shift of 1 eV). In four stacks, twice the area moved eight of the oxide's lines by −0.07 to +0.12 eV. It raised most those whose hole draws part of an electron into the oxide, as happens where the barrier is low. ", "conventions": "A shift is positive where the binding energy is higher, and counts from a layer's mean line in the clean stack: O 1s and Si 2p from that of the amorphous SiO₂ and Ti 2p from that of the electrode. A mean line is that of the layer's regular inner atoms, with their mean initial state and the mean screening of up to three of them. In the oxide they are those 3 to 5.5 Å from the metal, which screens them more than it would a thick film, and so unevenly that this zero is uncertain by a few tenths of an eV. A shift's initial-state part is that of the core's Kohn–Sham level in the ground state, and its final-state part is the rest, which comes from how the hole is screened. Each binding energy is calculated as a difference from the same line in a gas, and put on an absolute scale by the measured O 1s at 539.9 eV in H₂O (as given in Huang, J. Chem. Theory Comput., 20, 7990, 2024), Ti 2p₃/₂ at 465.4 eV in TiCl₄ (as given in Kahk, Faraday Discuss., 236, 364, 2022) and Si 2p at 107.3 eV in SiH₄ (as given in Ozaki, arXiv:1607.05544, 2016). A shift uses no measured value. Bader charges are our DFT code's, in r²SCAN, without the hole. Atoms keep their numbers in the clean stack. A depth counts from the plane that divides two layers, which an interface's own atoms can lie on either side of. Added atoms follow the last. A change is an atom's binding energy with the defect, less its own in the clean stack. Places in Å count from the defect's centre, with z across the layers.", "mean_lines_of_the_clean_stack": [{"line": "Ti 2p", "layer": "electrode", "inner_atoms": 13, "of_which_a_hole_counts_in_the_mean": 1, "shift_eV": "the zero", "Ti 2p₃/₂ binding energy from the Fermi level, eV": {"r²SCAN": 455.09, "LAK": 454.97, "PBEsol": 455.55}, "standard_deviation_of_their_initial_state_shifts_in_PBEsol_eV": 0.05}, {"line": "Si 2p", "layer": "amorphous SiO₂", "inner_atoms": 13, "of_which_a_hole_counts_in_the_mean": 3, "shift_eV": "the zero", "Si 2p binding energy from the Fermi level, eV": {"r²SCAN": 103.73, "LAK": 103.95, "PBEsol": 103.39}, "standard_deviation_of_their_initial_state_shifts_in_PBEsol_eV": 0.28, "part of the line that is screening by the other layers, in the continuum model, eV": -0.71}, {"line": "O 1s", "layer": "amorphous SiO₂", "inner_atoms": 26, "of_which_a_hole_counts_in_the_mean": 3, "shift_eV": "the zero", "O 1s binding energy from the Fermi level, eV": {"r²SCAN": 532.74, "LAK": 532.86, "PBEsol": 532.63}, "standard_deviation_of_their_initial_state_shifts_in_PBEsol_eV": 0.2, "part of the line that is screening by the other layers, in the continuum model, eV": -0.71}], "the_same_atoms_in_the_clean_stack": [{"atom": "Ti124", "place": "in the electrode's outer plane at interface 1", "bonds_angstrom": {"N90": 1.993, "N121": 2.028, "N120": 2.123, "N113": 2.141, "N112": 2.195}, "bader_charge": 1.87, "Ti 2p shift, eV": {"r²SCAN": 0.16, "LAK": 0.18, "PBEsol": 0.1}, "parts_of_PBEsol's_shift_eV": {"initial_state": 0.2, "final_state": -0.1}, "Ti 2p₃/₂ binding energy from the Fermi level, eV": {"r²SCAN": 455.26, "LAK": 455.15, "PBEsol": 455.65}}, {"atom": "Si259", "place": "2.1 Å into the amorphous SiO₂ from the electrode's outer plane at interface 1", "bonds_angstrom": {"O142": 1.614, "O241": 1.643, "O236": 1.677, "N112": 1.713}, "bader_charge": 3.28, "Si 2p shift, eV": {"r²SCAN": -0.54, "LAK": -0.55, "PBEsol": -0.49}, "parts_of_PBEsol's_shift_eV": {"initial_state": 0.24, "final_state": -0.73}, "Si 2p binding energy from the Fermi level, eV": {"r²SCAN": 103.19, "LAK": 103.39, "PBEsol": 102.9}, "its_gain_of_electrons_with_the_hole_in_r²SCAN": 0.06}, {"atom": "O142", "place": "3.5 Å into the amorphous SiO₂ from the electrode's outer plane at interface 1", "bonds_angstrom": {"Si259": 1.614, "Si239": 1.654}, "bond_angles_degrees": [115], "bader_charge": -1.67, "O 1s shift, eV": {"r²SCAN": -0.07, "LAK": -0.08, "PBEsol": -0.08}, "parts_of_PBEsol's_shift_eV": {"initial_state": 0.24, "final_state": -0.32}, "O 1s binding energy from the Fermi level, eV": {"r²SCAN": 532.67, "LAK": 532.78, "PBEsol": 532.55}, "its_gain_of_electrons_with_the_hole_in_r²SCAN": 0.0}], "with_the_defect": [{"place": "2.0 Å into the amorphous SiO₂ from the electrode's outer plane at interface 1", "new_bonds_angstrom": {"Ti124–O267": 1.78, "O208–Si259": 1.9, "Si259–O267": 1.71}, "atoms_with_a_hole": [{"atom": "O267", "which": "added", "place": "2.0 Å into the amorphous SiO₂ from the electrode's outer plane at interface 1", "bonds_angstrom": {"Si259": 1.71, "Ti124": 1.777}, "bond_angles_degrees": [110], "bader_charge": -1.28, "O 1s shift, eV": {"r²SCAN": -2.84, "LAK": -2.93, "PBEsol": -2.64}, "parts_of_PBEsol's_shift_eV": {"initial_state": -0.89, "final_state": -1.75}, "O 1s binding energy from the Fermi level, eV": {"r²SCAN": 529.9, "LAK": 529.93, "PBEsol": 529.99}, "its_gain_of_electrons_with_the_hole_in_r²SCAN": -0.01}, {"atom": "Ti124", "which": "bonded to the added O", "place": "0.3 Å outside the electrode's outer plane at interface 1", "bonds_angstrom": {"O267": 1.777, "N121": 2.083, "N120": 2.142, "N113": 2.177, "N112": 2.202, "N90": 2.383}, "bader_charge": 2.06, "Ti 2p shift, eV": {"r²SCAN": 0.95, "LAK": 0.99, "PBEsol": 0.8}, "parts_of_PBEsol's_shift_eV": {"initial_state": 0.55, "final_state": 0.25}, "Ti 2p₃/₂ binding energy from the Fermi level, eV": {"r²SCAN": 456.04, "LAK": 455.96, "PBEsol": 456.35}, "change_eV": {"r²SCAN": 0.79, "LAK": 0.81, "PBEsol": 0.7}, "parts_of_PBEsol's_change_eV": {"initial_state": 0.34, "final_state": 0.36}}, {"atom": "Si259", "which": "bonded to the added O", "place": "2.1 Å into the amorphous SiO₂ from the electrode's outer plane at interface 1", "bonds_angstrom": {"O142": 1.706, "O267": 1.71, "O236": 1.845, "O241": 1.851, "O208": 1.895, "N112": 1.982}, "bader_charge": 3.31, "Si 2p shift, eV": {"r²SCAN": -0.7, "LAK": -0.72, "PBEsol": -0.67}, "parts_of_PBEsol's_shift_eV": {"initial_state": 0.21, "final_state": -0.88}, "Si 2p binding energy from the Fermi level, eV": {"r²SCAN": 103.03, "LAK": 103.23, "PBEsol": 102.72}, "its_gain_of_electrons_with_the_hole_in_r²SCAN": 0.06, "change_eV": {"r²SCAN": -0.16, "LAK": -0.17, "PBEsol": -0.18}, "parts_of_PBEsol's_change_eV": {"initial_state": -0.03, "final_state": -0.15}}, {"atom": "O142", "which": "2.6 Å from the defect's centre", "place": "3.8 Å into the amorphous SiO₂ from the electrode's outer plane at interface 1", "bonds_angstrom": {"Si239": 1.619, "Si259": 1.706}, "bond_angles_degrees": [96], "bader_charge": -1.65, "O 1s shift, eV": {"r²SCAN": -1.4, "LAK": -1.42, "PBEsol": -1.3}, "parts_of_PBEsol's_shift_eV": {"initial_state": -1.06, "final_state": -0.24}, "O 1s binding energy from the Fermi level, eV": {"r²SCAN": 531.34, "LAK": 531.44, "PBEsol": 531.33}, "its_gain_of_electrons_with_the_hole_in_r²SCAN": 0.0, "change_eV": {"r²SCAN": -1.34, "LAK": -1.34, "PBEsol": -1.22}, "parts_of_PBEsol's_change_eV": {"initial_state": -1.3, "final_state": 0.08}}], "near_atoms_angstrom": {"O267": [0.0, 0.0, 0.0], "Si259": [1.67, 0.34, 0.11], "Ti124": [-0.52, 0.03, -1.7], "N112": [1.63, 0.44, -1.87], "O208": [1.33, 2.2, 0.16], "O236": [2.14, -1.45, 0.05], "O142": [1.83, 0.55, 1.8], "N120": [-0.05, -2.03, -2.07], "N113": [-0.91, 2.15, -2.0], "O207": [-1.97, -2.58, -0.09], "N121": [-2.56, -0.32, -1.99], "Si239": [1.74, 2.16, 1.79], "Ti123": [1.98, -1.7, -2.05], "Ti117": [1.17, 2.62, -1.92], "O241": [3.47, 0.75, -0.08], "Ti128": [-2.14, -2.4, -1.94], "Si164": [3.06, -2.32, 1.07]}, "PBEsol's initial-state changes of the near atoms' lines, with no hole, eV": {"Si259 2p": -0.03, "Ti124 2p": 0.34, "N112 1s": -0.19, "O208 1s": 0.23, "O236 1s": -0.9, "O142 1s": -1.3, "N120 1s": -0.13, "N113 1s": -0.1, "O207 1s": -0.08, "N121 1s": -0.14, "Si239 2p": -0.26, "Ti123 2p": 0.15, "Ti117 2p": -0.26, "O241 1s": -0.86, "Ti128 2p": -0.05, "Si164 2p": -0.43}}], "agreement_of_the_functionals_on_the_changes": {"margin": 0.1, "all methods": {"on_each_atom's_sign": {"agree": 3, "disagree": 0}, "on_each_pair's_order": {"agree": 3, "disagree": 0}}, "LAK against r²SCAN": {"on_each_atom's_sign": {"agree": 3, "disagree": 0}, "on_each_pair's_order": {"agree": 3, "disagree": 0}, "mean_difference": 0.00333, "mean_absolute_difference_as_percent_of_the_mean_size": 1.3, "mean_absolute_difference_in_changes_between_atoms_as_percent_of_their_mean_size": 1.4}, "PBEsol against r²SCAN": {"on_each_atom's_sign": {"agree": 3, "disagree": 0}, "on_each_pair's_order": {"agree": 3, "disagree": 0}, "mean_difference": 0.00333, "mean_absolute_difference_as_percent_of_the_mean_size": 10.0, "mean_absolute_difference_in_changes_between_atoms_as_percent_of_their_mean_size": 9.9}}, "median minutes for one hole on 32 CPUs, with each functional starting from the last one's orbitals": {"PBEsol": 10.9, "r²SCAN": 5.8, "LAK": 5.5}, "run_times": ["single points of the ground state in VASP, in PBEsol, then r²SCAN, then LAK, 2 runs (266 to 267 atoms): 1,448 to 2,598 s each on 32 vCPUs (AMD EPYC).", "single points with a core hole in VASP, in PBEsol, then r²SCAN, then LAK, 14 runs (266 to 267 atoms): 1,004 to 2,319 s each on 32 vCPUs (AMD EPYC, Intel Xeon)."]}